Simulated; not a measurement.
{"formula": "K2Zn(H2P2O7)2·2H2O", "space_group": "P-1", "property": "refractive index and optical absorption", "method": {"name": "r²SCAN by independent particles, moved to HSE06's gap, without excitons, local fields, phonons or spin–orbit coupling", "program": "dft", "known_error": "In our tests on 54 crystals with direct gaps over 1.2 eV, it missed the refractive index measured below the gap by 3% on average, while Abbe numbers were about a quarter too high, and absorption near the edge was often only half the measured."}, "notes": ["The onsets share the error of HSE06's gap. In our tests on 19 crystals other than halides to which it gave over 6 eV, HSE06 missed the measured gap, mostly an edge of absorption, by 0.65 eV on average, and was usually too narrow.", "The remaining notes are on the crystal's structure and ground state.", "The gap in r²SCAN is typically 20 to 30% too narrow, by our tests."], "values": {"refractive_index_at_long_wavelengths": 1.52, "electronic_permittivity": 2.3, "refractive_index_at_589_nm": 1.53, "refractive_index_at_589_nm_by_polarisation": {"at 46° from a": 1.51, "at 52° from b": 1.52, "at 26° from c": 1.55}, "birefringence_at_long_wavelengths": 0.046, "birefringence_at_589_nm": 0.047, "abbe_number": 86, "onset_of_direct_absorption_at_1_per_μm_eV": 7.88, "onset_above_band_gap_eV": 0.74, "onset_of_direct_absorption_at_10_per_μm_eV": 9.03, "direct_absorption_at_589_nm_per_μm": 0, "efficiency_of_an_ideal_solar_cell_0.5_μm_thick_by_direct_absorption_percent": 0.0}, "structure": {"cell": {"a": 6.835, "b": 7.364, "c": 7.549, "alpha": 80.39, "beta": 72.46, "gamma": 82.96}, "sites": [["K", "2i", 0.3898, 0.7611, 0.2008], ["Zn", "1a", 0, 0, 0], ["H", "2i", 0.113, 0.3133, 0.7837], ["H", "2i", 0.1278, 0.1747, 0.642], ["H", "2i", 0.2508, 0.4529, 0.0315], ["H", "2i", 0.4477, 0.2259, 0.4266], ["P", "2i", 0.179, 0.2232, 0.2539], ["P", "2i", 0.2502, 0.6873, 0.7409], ["O", "2i", 0.0487, 0.2084, 0.7657], ["O", "2i", 0.0626, 0.7345, 0.6484], ["O", "2i", 0.2079, 0.1046, 0.1027], ["O", "2i", 0.2432, 0.8242, 0.8697], ["O", "2i", 0.2417, 0.488, 0.8317], ["O", "2i", 0.2661, 0.1433, 0.413], ["O", "2i", 0.2671, 0.4153, 0.1639], ["O", "2i", 0.4343, 0.7099, 0.5591]], "relaxed_in": "r²SCAN", "starting_structure": "a measured one from the Crystallography Open Database"}, "ground_state": {"method": "r²SCAN", "program": "dft", "energy_above_hull_meV_per_atom": 0, "magnetic_order": "none"}, "notes_on_the_results": {"notes": ["Every transition is moved up by 1.30 eV, which makes the least direct gap 7.17 eV, as in HSE06. The band gap in HSE06 is 7.13 eV, and without phonons nothing is absorbed between the two.", "The transition across r²SCAN's least direct gap, at Γ, is forbidden or nearly so: its Kane energy 2|p|²/m is under 0.01 eV. The first transition at that point whose mean Kane energy is 1 eV or more lies 1.65 eV higher.", "Direct absorption that is under 1 per μm, but can still matter in a thick piece, begins at the least direct gap of 7.17 eV.", "Some polarisation reaches 1 per μm at 7.60 eV, and at 8.22 eV all of them do, a spread of 0.61 eV. The first polarisation lies at 25° from b and the last at 23° from a, 80° apart.", "Up to 14 eV, the mean ε₂, smoothed, has a peak of 2.5 at 11.4 eV."]}, "run_times": {"this_property": ["HSE06 single point with band energies (31 atoms, 3×3×3 k-mesh, bands at 7 k-points): 38 s on 16 vCPUs (AMD EPYC).", "r²SCAN single point with independent-particle optics, 2 runs (31 atoms, 48 k-points): 16 s (1 k-point for the optics, 58 empty bands) and 4.3 min (87 empty bands) on 16 vCPUs (AMD EPYC).", "Together these used 83 vCPU-minutes."]}}